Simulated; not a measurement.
{"formula": "ScZrRuIr", "space_group": "F-43m", "property": "relaxed structure and formation energy", "method": {"name": "r²SCAN", "program": "dft", "known_error": "On alloys and other crystals with few anions or none in our tests, it missed measured formation enthalpies by 0.05 eV per atom and volumes by 1.5% on average. Its competing phases and elements may have used any of our builds. Put on one zero, their energies agreed within 0.13 meV per atom in nine of ten, but about one magnetic run in fifty ended in another state."}, "notes": ["A learned potential took the relaxation's first steps, and DFT finished it. No distortion of lower symmetry was looked for, except any that an order of spins or orbitals brings, so the crystal may be unstable against one.", "The values with spin–orbit coupling rest on a further run, with no atom moved. All the others leave it out.", "The hull is built from a list of measured and predicted phases of these elements, in the same method. Most of those were relaxed by a learned potential and then loosely by DFT, which in a few left the potential's cell as it was.", "In our tests the cohesive energies of 22 transition metals missed by 0.4 eV per atom on average, and a compound carries its elements' errors in proportion.", "The states at the Fermi level are averaged over about 0.1 eV.", "Our list of phases has no other structure of this formula, so none was compared."], "values": {"formation_energy_eV_per_atom": -0.925, "energy_above_hull_meV_per_atom": 0, "cohesive_energy_eV_per_atom": 6.71, "band_gap_eV": 0.0, "states_at_fermi_level_per_eV_per_atom": 0.23, "unenhanced_sommerfeld_coefficient_mJ_per_K2_per_mol_of_atoms": 0.55, "density_g_per_cm3": 10.5, "volume_Å3_per_atom": 16.99, "magnetic_order": "none", "formation_energy_with_spin_orbit_eV_per_atom": -0.92, "band_gap_with_spin_orbit_eV": 0.0, "states_at_fermi_level_with_spin_orbit_per_eV_per_atom": 0.21, "dimensions_of_bonding": 3, "is_polar": false, "nearest_neighbours_Å": {"Sc–Ir": 2.8, "Zr–Ru": 2.8}, "neighbours": {"Sc": "4 Ir at 2.80 Å, 4 Ru at 2.80 Å and 6 Zr at 3.24 Å", "Zr": "4 Ru at 2.80 Å, 4 Ir at 2.80 Å and 6 Sc at 3.24 Å", "Ru": "4 Zr at 2.80 Å, 4 Sc at 2.80 Å and 6 Ir at 3.24 Å", "Ir": "4 Sc at 2.80 Å, 4 Zr at 2.80 Å and 6 Ru at 3.24 Å"}, "lowest_mixture_of_other_formulas": [{"formula": "ScIr", "space_group": "Pm-3m", "share_of_atoms": 0.5, "formation_energy_eV_per_atom": -1.122, "structure_is_from": "the Materials Project"}, {"formula": "ZrRu", "space_group": "Pm-3m", "share_of_atoms": 0.5, "formation_energy_eV_per_atom": -0.72, "structure_is_from": "the Materials Project"}], "energy_above_that_mixture_meV_per_atom": -4}, "structure": {"cell": {"a": 6.478}, "sites": [["Sc", "4a", 0, 0, 0], ["Zr", "4b", 0.5, 0.5, 0.5], ["Ru", "4c", 0.25, 0.25, 0.25], ["Ir", "4d", 0.75, 0.75, 0.75]], "relaxed_in": "r²SCAN", "before_relaxation": {"source": "a calculated one from the Alexandria database", "space_group": "F-43m", "cell": {"a": 6.513}, "sites": [["Sc", "4a", 0, 0, 0], ["Zr", "4b", 0.5, 0.5, 0.5], ["Ru", "4c", 0.25, 0.25, 0.25], ["Ir", "4d", 0.75, 0.75, 0.75]]}}, "notes_on_the_results": {"notes": ["The formation energy is relative to hcp Sc (ferromagnetic in r²SCAN, unlike the real metal; the moments lower that metal by about 40 meV per Sc atom), ω-Zr (lower in r²SCAN than its usual form), hcp Ru and fcc Ir.", "The relaxed crystal is itself among the listed phases, one from Alexandria.", "No lower state came from starting with parallel spins.", "It has no gap, as the valence and conduction bands overlap, by at least 0.31 eV.", "With spin–orbit coupling it has no gap, as the valence and conduction bands overlap by at least 0.15 eV. Without it there is none, as they overlap by at least 0.31 eV. The two overlaps come from different k-points, so a change in them needn't all be the coupling's."]}, "run_times": {"relaxation_and_ground_state": ["The learned potential PET-MAD, first guess at the structure, which DFT may not use (4 atoms): 10 s on 4 vCPUs (AMD EPYC).", "r²SCAN single point, 4 runs (4 atoms): from 6 s (8×8×8 k-mesh, light settings) to 10 s (5×5×5 k-mesh, spin-polarised) on 4 vCPUs (AMD EPYC), summing to 32 s.", "r²SCAN relaxation, 2 runs (4 atoms): 10 s (8×8×8 k-mesh, 4 steps) and 26 s (15×15×15 k-mesh, 5 steps) on 4 vCPUs (AMD EPYC).", "r²SCAN single point with band energies, 4 runs (4 atoms, 9×9×9 k-mesh): from 7 s (bands at 38 k-points) to 19 s (bands at 334 k-points) on 4 vCPUs (AMD EPYC), summing to 45 s.", "r²SCAN single point with density of states (4 atoms, 2,000 k-points): 14 s on 4 vCPUs (AMD EPYC).", "r²SCAN+SOC single point with density of states (4 atoms, 2,000 k-points): 12 s on 16 vCPUs (AMD EPYC).", "r²SCAN+SOC single point with band energies (4 atoms, 2,000 k-points, bands at 10 k-points): 41 s on 4 vCPUs (Intel Xeon).", "Together these used 15 vCPU-minutes."]}}